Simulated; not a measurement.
{"formula": "Tb3Si2S8I", "space_group": "C2/c", "property": "surface energy and band edges", "of": {"face": "(1 1 0)", "termination": "I, with Tb at 0.38 Å beneath it as cut"}, "method": {"name": "r²SCAN on a slab, with HSE06 for the band edges that are marked so", "program": "our DFT code", "known_error": "In our tests on ten faces, ionisation energies were on average 0.4 eV off in HSE06 and 0.8 in r²SCAN, and up to 1.1 and 1.7 too low (MgO), and seven faces' affinities 0.3 and 0.4 eV off on average, and up to 0.9 and 1.2; the surface energy is untested."}, "notes": ["The band edges are the crystal's own, and leave out the face's states in the gap.", "The cut breaks 8.7 Tb–S (2.86 to 3.01 Å) and 4.3 Tb–I (3.10 to 3.47 Å) bonds per nm², for the two new faces together.", "The band edges leave out the 4f levels of Tb, which may really lie in the gap and set the ionisation energy or the affinity.", "The slab is bare and stoichiometric. A learned potential (PET-OMat) chose its cut and starting positions, from which r²SCAN relaxed it, with its middle held. A reconstruction may have been missed.", "The remaining notes are on the crystal's structure and ground state.", "Tb is calculated as trivalent, with its 4f electrons held in the core, so their moment and levels are left out. Its PAW file is pslibrary's, regenerated with an added f projector that was set by agreement with VASP.", "The gap in r²SCAN is usually too narrow, but the 4f levels that are left out, above all Pr's and Tb's, can really lie inside a wide gap, and make the real one narrower still.", "With spin–orbit coupling a gap in r²SCAN is usually too narrow, so it needn't be nearer the real one than the gap without.", "The ground state's values with spin–orbit coupling are our DFT code's without it, plus the changes that VASP finds in r²SCAN, since our DFT code can't add it with our PAW files that hold 4f electrons in the core."], "caution": "Some of these results are doubtful; see the notes after them.", "structure": {"cell": {"a": 15.743, "b": 7.649, "c": 10.665, "beta": 99.41}, "sites": [["Tb", "4e", 0, 0.1143, 0.25], ["Tb", "8f", 0.2014, 0.3745, 0.6802], ["Si", "8f", 0.158, 0.0383, 0.0241], ["S", "8f", 0.0682, 0.1641, 0.5319], ["S", "8f", 0.1432, 0.2514, 0.1442], ["S", "8f", 0.147, 0.0982, 0.829], ["S", "8f", 0.2178, 0.4332, 0.4131], ["I", "4e", 0, 0.5199, 0.25]], "relaxed_in": "r²SCAN", "starting_structure": "a measured one from the Crystallography Open Database", "slab": {"atoms": 84, "thickness_A": 20.6, "surface_cell": {"a": 8.75, "b": 10.66, "gamma": 98.5}}}, "values": {"surface_energy_J_per_m2": 0.38, "ionisation_energy_eV": 6.62, "electron_affinity_eV": 3.77, "ionisation_energy_hse06_eV": 6.99, "electron_affinity_hse06_eV": 3.6, "gap_at_face_eV": 2.39, "filled_surface_states_above_valence_top_eV": 0.45, "tensile_surface_stress_averaged_over_directions_N_per_m": 0.2, "outer_atoms_move_out_from_slab_middle_A": {"I": 0.66}}, "ground_state": {"method": "r²SCAN", "program": "our DFT code", "energy_above_hull_meV_per_atom": 13, "magnetic_order_without_4f_moments": "none"}, "notes_on_the_results": {"notes": ["Relaxing moves I atoms by up to 2.3 Å, so the values are of a face that has rearranged, and may no longer end as it was cut.", "The values leave out spin–orbit coupling, which takes the crystal's gap from 2.85 to 2.75 eV, and can move both band edges.", "The remaining notes are on the crystal's structure and ground state.", "The ground state's band edges weren't searched for again with spin–orbit coupling, so its gap with that may be too wide."]}, "run_times": {"this_property": ["The learned potential PET-OMat, first guess at the structure, which DFT may not use (28 atoms): 16 s on 4 vCPUs (AMD EPYC).", "The learned potential PET-OMat, screening and relaxations of candidate slabs, 3 runs (at most 128 atoms): from 74 s (1 face) to 10 min (14 faces) on 16 vCPUs (AMD EPYC), summing to 14 min.", "Our DFT code, r²SCAN relaxation in a fixed cell, 6 runs (cell with vacuum): from 44 s (28 atoms, 6 k-points, 6 steps) to 2.0 min (84 atoms, 4 k-points, 7 steps) on 16 vCPUs, summing to 6.5 min.", "Our DFT code, r²SCAN single point, 8 runs (cell with vacuum): from 16 s (56 atoms, 2 k-points) to 77 s (84 atoms, 6 k-points) on 16 vCPUs, summing to 4.6 min.", "Our DFT code, r²SCAN single point, 4 runs (28 atoms): from 32 s (4 k-points, cell with vacuum) to 62 s (24 k-points) on 4 vCPUs (Intel Xeon), summing to 3.5 min.", "Our DFT code, r²SCAN single point with band energies, 3 runs (cell with vacuum): from 47 s (56 atoms, 9 k-points, bands at 20 k-points) to 3.2 min (84 atoms, 6 k-points, bands at 17 k-points) on 16 vCPUs (Intel Xeon), summing to 6.2 min.", "Our DFT code, r²SCAN single point with band energies, 2 runs (28 atoms, bands at 1 k-point): 28 s (15 k-points) and 37 s (18 k-points) on 4 vCPUs (Intel Xeon).", "Our DFT code, HSE06 single point with band energies (28 atoms, 18 k-points, bands at 3 k-points): 3.3 min on 32 vCPUs (Intel Xeon).", "Our DFT code, HSE06 single point, 2 runs (cell with vacuum): 4.5 min (28 atoms, 4 k-points) and 7.7 min (56 atoms, 2 k-points) on 16 vCPUs (Intel Xeon).", "Our DFT code, HSE06 single point (56 atoms, 4 k-points, cell with vacuum): 53 min on 32 vCPUs (Intel Xeon).", "Together these used 42 vCPU-hours.", "These runs were for 3 cuts of its faces together."]}}